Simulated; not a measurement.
{"step": "CH2CHCCH* → CH2CHCC* + H*", "face": "C54-TiSi₂(131)", "about": "Part of a network of reactions for the thermal atomic layer deposition of TiSi2 on itself. The slab was cut from the crystal at rev-vdW-DF2's lattice (a = 4.805, b = 8.267, c = 8.541 Å), and is 7.5 Å thick, with its lowest 50% of atoms held and Si and Ti outermost. In rev-vdW-DF2 its surface energy is 10% above that of the lowest face that was tried, (111), at chemical potentials midway between those of the film's equilibria with its two neighbouring solids. In rev-vdW-DF2's tests of this slab with Cl, CO and an adatom, a finer k-mesh than the energies' moved an energy of adsorption by up to 0.01 eV (0.8%), a wider cell (where the site was the same) by 0.008 eV (0.5%), and more held layers by 0.01 eV (0.7%), where the percentages are of those energies' mean size. By rev-vdW-DF2's static energies this ending would take up more Si even at the film's Si-poor limit, so a lone fragment here binds to a face that would probably be partly covered. The film is taken to be this form of the crystal, though it may grow in another, or be amorphous.", "method": "Plane-wave PAW DFT in our DFT code. rev-vdW-DF2 made the structures and vibrations, from starts that learned potentials proposed, and r²SCAN+rVV10, optB88-vdW and RPBE are single points on those structures. optB88-vdW is close kin to rev-vdW-DF2, so their agreement shows little, and RPBE has no dispersion, so it binds large fragments too weakly. A star marks what is adsorbed. Each fragment is alone in its cell on a clean face, where a film that grows is crowded and rough. Energies are electronic, with no zero-point energy unless they say so. The slab is Ti24Si48, with its lowest 36 atoms held, in a cell of 1.11 nm² by 22.5 Å, with a dipole correction. Its k-mesh is 2×2 shifted for structures and 3×3 shifted for energies, which are extrapolated from a Gaussian smearing of 0.2 eV. Each energy had a search for lower electronic states. rev-vdW-DF2's also tested for a magnet, and the other methods have spin only where it found one. Wavenumbers are with the slab held still, so by the reduced mass the stretch of a bond to one of its atoms is too low, by up to about half where that atom is much the lighter. Reactants and products are each at their lowest found, and apart, from runs that aren't among those timed here. Free molecules and solids were relaxed in rev-vdW-DF2 too, in cells and meshes of their own, and each method has one cutoff for them and the slab. Atoms count as bonded within 1.22 times the sum of their covalent radii plus 0.1 Å, and hollows of different stacking aren't told apart.", "search": "The learned potential PET-MAD began 18 scans and 40 guesses with the bonds half made, and refined the lowest, which it also tried at 24 other places. Another learned potential climbed from 32 copies of the lowest tops. DFT tried 2 of the lowest paths, and a lower one may exist. Moves between sites and conformers are taken to be faster than the step. One calculator jumped between all these structures, which is the likely cause of any warning on its trajectory's energy.", "known_errors": ["Against 15 barriers of small molecules on Ru, Rh, Ir and NiAl, derived from measurements (three are those of functionals that match molecular beams, one of them RPBE), the mean absolute error was 0.41 eV (46% of the mean size) in rev-vdW-DF2, 0.50 (55%) in r²SCAN+rVV10, 0.35 (39%) in optB88-vdW and 0.16 (18%) in RPBE. On average rev-vdW-DF2 put the 7 from the gas 0.56 eV (77%) too low, the 5 splittings on the surface 0.29 eV (31%) too low and the 3 recombinations 0.28 eV (22%) too high. In rev-vdW-DF2, 29 differences between them of over 0.2 eV (0.87 on average) were 58% off, and 86% had the right sign. So rev-vdW-DF2 missed our pass mark (0.2 eV and 25%, with differences under 50% off and 85% right in sign). RPBE met it. Trends between faces are barely tested. No measured case had a halogen, a precursor or a large ligand, or was on Mo or a silicide.", "A random 162 steps were searched again on PET-MAD alone, about three times as hard and from another seed. In rev-vdW-DF2 its top was over 0.1 eV lower (about 14% of a typical barrier) in 24, and that much higher in 11. Only 10 of the lower ones were converged saddles that lead to the products, and those were at most 0.5 eV lower.", "As a test of the program alone, VASP made r²SCAN+rVV10 single points on the same structures for 1099 steps of smaller fragments without spin. Its barriers differed from our DFT code's by a mean 0.004 eV (0.6% of their mean size), and by at most 0.03."], "outcome": "The top is a saddle that was converged on DFT's forces, with a negative curvature along its mode. DFT relaxations from its two sides gave the structures before and after it. Those could stop at 0.05 eV/Å, so either may be a shelf and no true minimum.", "top_above_the_reactants_eV": {"rev-vdW-DF2": 1.12, "r²SCAN+rVV10": 1.21, "optB88-vdW": 1.12, "RPBE": 1.13, "range": "0.09 eV, 8% of their mean size (0.09 eV without RPBE)"}, "top_above_the_free_molecule_eV": {"rev-vdW-DF2": -2.43, "r²SCAN+rVV10": -2.53, "optB88-vdW": -2.31, "RPBE": -1.12, "range": "1.41 eV, 67% of their mean size (0.22 eV without RPBE)", "signs": "agree"}, "reaction_energy_eV": {"rev-vdW-DF2": 0.32, "r²SCAN+rVV10": 0.35, "optB88-vdW": 0.31, "RPBE": 0.31, "range": "0.04 eV, 12% of their mean size (0.04 eV without RPBE)", "signs": "agree"}, "rates": {"about": "By transition-state theory, at kT/h over the highest in free energy of the top and the two sides, with no tunnelling, diffusion or count of equivalent paths. Where two fragments meet, a constant is per site, and is to be multiplied by both coverages. The adsorbate's atoms vibrate harmonically on a rigid slab, with imaginary modes and those under 50 cm⁻¹ raised to that, which understates the entropy of what is loosely bound.", "°C": [200, 300, 400], "forward": {"rev-vdW-DF2_zero_point_change_to_the_top_eV": -0.15, "rev-vdW-DF2_prefactor_over_the_top_at_300_°C_per_s": "1.6e+13", "log10_rate_constant_per_s": {"rev-vdW-DF2": [2.8, 4.7, 6.1], "r²SCAN+rVV10": [1.9, 3.9, 5.4], "optB88-vdW": [2.8, 4.7, 6.0], "RPBE": [2.7, 4.6, 6.0], "range": [0.9, 0.8, 0.7], "range_without_RPBE": [0.9, 0.8, 0.7]}}, "backward": {"rev-vdW-DF2_zero_point_change_to_the_top_eV": -0.05, "rev-vdW-DF2_prefactor_over_the_top_at_300_°C_per_s": "1.4e+13", "log10_rate_constant_per_s": {"rev-vdW-DF2": [5.1, 6.6, 7.6], "r²SCAN+rVV10": [4.5, 6.0, 7.2], "optB88-vdW": [5.0, 6.5, 7.6], "RPBE": [5.0, 6.5, 7.5], "range": [0.6, 0.6, 0.4], "range_without_RPBE": [0.6, 0.6, 0.4]}}, "from_the_gas": {"about": "Of an ideal gas that is trapped at every collision, and then either leaves or takes this step, on 15 sites a nm².", "collisions_per_site_and_s_at_10_Pa": [11000.0, 10000.0, 9400.0], "log10_chance_per_collision": {"rev-vdW-DF2": [0.0, 0.0, 0.0], "r²SCAN+rVV10": [0.0, 0.0, 0.0], "optB88-vdW": [0.0, 0.0, 0.0], "RPBE": [0.0, 0.0, 0.0], "range": [0.0, 0.0, 0.0], "range_without_RPBE": [0.0, 0.0, 0.0]}}}, "in_rev-vdW-DF2": {"apart": {"CH2CHCCH*": "C to 2 Si and 1 Ti; C to 1 Si and 1 Ti; C to 1 Ti (×2)", "CH2CHCC*": "C to 2 Si and 1 Ti; C to 1 Si and 1 Ti; C to 1 Ti (×2)", "H*": "H to 2 Ti"}, "along_the_path": {"before": {"eV_against_the_top_on_the_structures_mesh": -1.12, "parting_C1–H2_Å": 1.13, "bonded": "C to 2 Si and 1 Ti; C to 1 Si and 1 Ti; C to 1 Ti (×2)"}, "top": {"eV_against_the_top_on_the_structures_mesh": 0.0, "parting_C1–H2_Å": 1.87, "bonded": "C to 2 Si and 1 Ti; H to 1 Ti; C to 1 Si and 1 Ti; C to 1 Ti (×2)"}, "after": {"eV_against_the_top_on_the_structures_mesh": -0.61, "parting_C1–H2_Å": 2.81, "bonded": "C to 2 Si and 1 Ti; H to 1 Si and 1 Ti; C to 1 Si and 1 Ti; C to 1 Ti (×2)"}}, "at_the_top": {"bonds_to_the_slab_Å": {"C1–Ti(s)": [1.98], "C1–Si(s)": [2.04, 2.09], "H2–Ti(s)": [1.8], "C3–Si(s)": [1.9], "C3–Ti(s)": [2.43], "C4–Ti(s)": [2.36], "C6–Ti(s)": [2.48]}, "own_bonds_Å": {"C1–C3": 1.44, "C3–C4": 1.44, "C4–H5": 1.1, "C4–C6": 1.39, "C6–H7": 1.09, "C6–H8": 1.09}, "bader_charge_e": -2.33, "bader_charges_e": {"C1": -1.12, "H2": -0.27, "C3": -0.79, "C4": -0.11, "H5": 0.05, "C6": -0.19, "H7": 0.04, "H8": 0.04}, "work_function_eV": {"clean": 4.38, "with_it": 4.51}, "d_band_centre_of_the_bonded_atoms_when_clean_eV": 0.95, "largest_move_of_a_slab_atom_Å": 0.17, "wavenumbers_cm-1": "768i 115 179 254 276 318 370 390 469 499 636 673 793 920 931 1124 1225 1234 1384 1426 1492 3017 3050 3140", "structure_Å": "C1 0.00 0.00 0.65; H2 -1.27 -1.05 1.55; C3 0.72 1.16 1.10; C4 1.79 1.08 2.05; H5 1.99 0.08 2.47; C6 2.68 2.10 2.35; H7 2.43 3.15 2.15; H8 3.51 1.92 3.02; Si(s) 1.46 -0.62 -0.72; Si(s) -1.45 0.63 -0.65; Ti(s) -0.74 -1.70 -0.04; Si(s) 0.28 2.64 -0.01; Ti(s) 2.85 1.42 -0.03"}}, "notes": ["No barrier was sought between the gas and its adsorbed state."], "run_times": ["a search for a fragment's poses with the learned potential PET-MAD (80 atoms): 472 s on 16 vCPUs (Intel Xeon).", "a search for a step's saddles with the learned potential PET-MAD (80 atoms): 815 s on 16 vCPUs (Intel Xeon).", "rev-vdW-DF2 search for a saddle and its ends in our DFT code, with the learned potential PET-MAD choosing the steps (80 atoms): 355 s on 16 vCPUs (AMD EPYC).", "rev-vdW-DF2 relaxation of a slab in our DFT code (72 atoms): 31 s on 16 vCPUs (AMD EPYC).", "rev-vdW-DF2 single point on a slab in our DFT code, with a search for lower electronic states, 3 runs (72 to 80 atoms): 17 to 347 s each on 16 vCPUs (AMD EPYC, Intel Xeon).", "r²SCAN+rVV10 single point on a slab in our DFT code, with a search for lower electronic states, 2 runs (72 to 80 atoms): 97 to 188 s each on 16 vCPUs (AMD EPYC, Intel Xeon).", "optB88-vdW single point on a slab in our DFT code, with a search for lower electronic states, 2 runs (72 to 80 atoms): 41 to 56 s each on 16 vCPUs (AMD EPYC).", "RPBE single point on a slab in our DFT code, with a search for lower electronic states, 2 runs (72 to 80 atoms): 38 to 81 s each on 16 vCPUs (Intel Xeon).", "searches for saddles and their ends with a learned potential, and not DFT (80 atoms): 17 s on one shared H100.", "rev-vdW-DF2 force constants of an adsorbate by finite differences in our DFT code, 2 runs (80 atoms): 169 to 572 s each on 16 vCPUs (AMD EPYC, Intel Xeon)."]}